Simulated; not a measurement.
{"formula": "La3Au3Sb4", "space_group": "I-43d", "property": "electronic permittivity and Born charges", "method": {"name": "HSE06 perturbation theory, with the ions held, on the structure from r²SCAN+rVV10", "program": "dft", "known_error": "In our tests of HSE06 on 19 crystals without moments, the electronic permittivity was typically 2% from the measured one, and at worst 35% too low."}, "notes": ["Those differ slightly, which adds to the error of any difference between the runs, and can by itself fail a check.", "The structure's stability wasn't tested in HSE06.", "The values leave out spin–orbit coupling.", "The remaining notes are on the crystal's structure and ground state.", "Without spin–orbit coupling, a narrow gap in r²SCAN+rVV10 of a compound of Sb, Te, Hg or Tl can be too wide as well as too narrow.", "With spin–orbit coupling a gap in r²SCAN+rVV10 is usually too narrow, so it needn't be nearer the real one than the gap without."], "caution": "Some of these results are doubtful; see the notes after them.", "structure": {"cell": {"a": 10.158}, "sites": [["La", "12a", 0.375, 0, 0.25], ["Au", "12b", 0.875, 0, 0.25], ["Sb", "16c", 0.0846, 0.0846, 0.0846]], "relaxed_in": "r²SCAN+rVV10", "starting_structure": "a calculated one from the Materials Project"}, "values": {"electronic_permittivity": null, "refractive_index": null, "principal_refractive_indices": null, "birefringence": null, "reflectance_below_the_gap": null, "electronic_polarisability_Å3_per_formula_unit": null, "electronic_permittivity_tensor": null, "born_charges_e": null}, "ground_state": {"method": "r²SCAN+rVV10", "program": "dft", "energy_above_hull_meV_per_atom": 0, "magnetic_order": "none"}, "notes_on_the_results": {"notes": ["The numbers that follow are only as calculated, and are too unsure to count as results. The response to a field didn't converge with the k-points of our usual mesh, and no finer one was run.", "Electronic permittivity ε∞, with the ions held: 19.11. Well below the gap and above the vibrations, the mean gives a refractive index of 4.371.", "Born charges in e, as means over directions: La +3.07 (principal values +2.57, +2.57 and +4.08), Au −0.36 (principal values −0.59, −0.59 and +0.10), Sb −2.03 (principal values −2.30, −1.90 and −1.90).", "Where the gap without exact exchange is narrow or closed, as it is here, HSE06's electronic permittivity can be far off.", "The remaining notes are on the crystal's structure and ground state.", "The ground state's band edges weren't searched for again with spin–orbit coupling, so its gap with that may be too wide."]}, "run_times": {"this_property": ["HSE06 single point (20 atoms, 3×3×3 k-mesh): 68 s on 16 vCPUs (AMD EPYC).", "HSE06 DFPT permittivity and Born charges with their ground state (20 atoms, 3×3×3 k-mesh): 10 min on 32 vCPUs (AMD EPYC).", "r²SCAN DFPT permittivity and Born charges with their ground state (20 atoms, 3×3×3 k-mesh): 1.7 min on 16 vCPUs (AMD EPYC).", "r²SCAN DFPT permittivity and Born charges with their ground state (20 atoms, 4×4×4 k-mesh, further k-points of its own for the field's response): 2.8 min on 16 vCPUs (AMD EPYC).", "Together these used 7.0 vCPU-hours."]}}